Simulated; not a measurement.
{"series": "Ions by the loss of Cl from MCl(NMe2), in the gas", "what_changes": "the central atom, M", "about": "These values are gathered from the members' own records, and the series may have further members that aren't given here. A pair of members is compared in the methods that have both. The methods disagree on it if two put it in opposite orders, each by more than any stated margin, and it's otherwise too close to tell if one is within that margin. Signs are counted likewise. A percentage is null where the mean size is within the margin. Agreement between methods doesn't show that they're right.", "quantities": [{"quantity": "the threshold at 0 K of dissociative attachment, with the electron on what is lost, in eV", "methods_and_checks": ["A threshold is the least energy that an electron has to bring for the parts at rest, with no barrier or resonance calculated, and a negative one means that the step gives out energy. Single points in PySCF, in a triple-zeta basis with diffuse functions (quadruple zeta for CCSD(T)), on ωB97X-D3(BJ) structures, with a shared spin–orbit shift and, unless the value is vertical, zero-point energy. A member may never have been made. Each ion has the lowest form that any start reached. Other isomers weren't searched for, and may lie lower. Thresholds of attachment aren't checked against measurements."], "members": [{"member": "e⁻ + MgCl(NMe2) → Mg(NMe2) + Cl⁻", "ωB97M-V": 1.32, "PBE0-D3(BJ)": 1.16, "r²SCAN-D4": 1.17, "B2GP-PLYP-D3(BJ)": 1.25, "CCSD(T)": 1.31}, {"member": "e⁻ + TiCl(NMe2) → Ti(NMe2) + Cl⁻", "note": "The doublet of Ti(NMe2) lies too close to its quartet to be sure of its spin.", "ωB97M-V": 1.56, "PBE0-D3(BJ)": 1.55, "r²SCAN-D4": 1.61, "B2GP-PLYP-D3(BJ)": 1.66, "CCSD(T)": 1.72}, {"member": "e⁻ + ZrCl(NMe2) → Zr(NMe2) + Cl⁻", "note": "The methods disagree on the spin of ZrCl(NMe2): the singlet is lower in ωB97M-V, by up to 0.02 eV. The relaxed ZrCl(NMe2) is taken as the triplet in every method. The methods disagree on the spin of Zr(NMe2): the quartet is lower in r²SCAN-D4, by up to 0.06 eV. The relaxed Zr(NMe2) is taken as the doublet in every method.", "ωB97M-V": 1.59, "PBE0-D3(BJ)": 1.89, "r²SCAN-D4": 1.93, "B2GP-PLYP-D3(BJ)": 1.76, "CCSD(T)": 1.56}, {"member": "e⁻ + HfCl(NMe2) → Hf(NMe2) + Cl⁻", "ωB97M-V": 1.65, "PBE0-D3(BJ)": 1.65, "r²SCAN-D4": 1.77, "B2GP-PLYP-D3(BJ)": 1.78, "CCSD(T)": 1.75}, {"member": "e⁻ + TaCl(NMe2) → Ta(NMe2) + Cl⁻", "note": "The methods disagree on the spin of TaCl(NMe2): the quartet is lower in PBE0-D3(BJ) and r²SCAN-D4, by up to 0.08 eV. The relaxed TaCl(NMe2) is taken as the doublet in every method. In ωB97M-V, TaCl(NMe2) is a mixture of spins (⟨S²⟩ is 0.94, against 0.75 for a pure doublet), and no energy is corrected for that. Its own record has more doubts.", "ωB97M-V": 1.47, "PBE0-D3(BJ)": 1.54, "r²SCAN-D4": 1.61, "B2GP-PLYP-D3(BJ)": 1.54, "CCSD(T)": 1.49}, {"member": "e⁻ + MoCl(NMe2) → Mo(NMe2) + Cl⁻", "ωB97M-V": 1.0, "PBE0-D3(BJ)": 1.04, "r²SCAN-D4": 1.04, "B2GP-PLYP-D3(BJ)": 1.15, "CCSD(T)": 1.12}, {"member": "e⁻ + ZnCl(NMe2) → Zn(NMe2) + Cl⁻", "ωB97M-V": 1.03, "PBE0-D3(BJ)": 1.01, "r²SCAN-D4": 0.96, "B2GP-PLYP-D3(BJ)": 1.02, "CCSD(T)": 1.15}, {"member": "e⁻ + BCl(NMe2) → B(NMe2) + Cl⁻", "ωB97M-V": 0.06, "PBE0-D3(BJ)": 0.51, "r²SCAN-D4": 0.57, "B2GP-PLYP-D3(BJ)": 0.28, "CCSD(T)": 0.12}, {"member": "e⁻ + AlCl(NMe2) → Al(NMe2) + Cl⁻", "ωB97M-V": -0.4, "PBE0-D3(BJ)": -0.09, "r²SCAN-D4": 0.06, "B2GP-PLYP-D3(BJ)": -0.18, "CCSD(T)": -0.23}, {"member": "e⁻ + GaCl(NMe2) → Ga(NMe2) + Cl⁻", "ωB97M-V": -1.16, "PBE0-D3(BJ)": -0.98, "r²SCAN-D4": -0.91, "B2GP-PLYP-D3(BJ)": -1.05, "CCSD(T)": -1.1}, {"member": "e⁻ + InCl(NMe2) → In(NMe2) + Cl⁻", "ωB97M-V": -1.12, "PBE0-D3(BJ)": -0.99, "r²SCAN-D4": -0.93, "B2GP-PLYP-D3(BJ)": -1.15, "CCSD(T)": -1.21}, {"member": "e⁻ + SiCl(NMe2) → Si(NMe2) + Cl⁻", "ωB97M-V": 1.02, "PBE0-D3(BJ)": 0.93, "r²SCAN-D4": 0.89, "B2GP-PLYP-D3(BJ)": 0.94, "CCSD(T)": 0.95}, {"member": "e⁻ + GeCl(NMe2) → Ge(NMe2) + Cl⁻", "ωB97M-V": 0.63, "PBE0-D3(BJ)": 0.66, "r²SCAN-D4": 0.64, "B2GP-PLYP-D3(BJ)": 0.66, "CCSD(T)": 0.64}, {"member": "e⁻ + SnCl(NMe2) → Sn(NMe2) + Cl⁻", "ωB97M-V": 0.55, "PBE0-D3(BJ)": 0.59, "r²SCAN-D4": 0.58, "B2GP-PLYP-D3(BJ)": 0.6, "CCSD(T)": 0.58}, {"member": "e⁻ + SeCl(NMe2) → Se(NMe2) + Cl⁻", "ωB97M-V": -1.03, "PBE0-D3(BJ)": -0.95, "r²SCAN-D4": -1.0, "B2GP-PLYP-D3(BJ)": -1.03, "CCSD(T)": -0.97}, {"member": "e⁻ + TeCl(NMe2) → Te(NMe2) + Cl⁻", "ωB97M-V": -0.84, "PBE0-D3(BJ)": -0.78, "r²SCAN-D4": -0.84, "B2GP-PLYP-D3(BJ)": -0.83, "CCSD(T)": -0.78}], "agreement": {"margin": 0.05, "all methods": {"on_each_member's_sign": {"agree": 15, "disagree": 1}, "on_each_pair's_order": {"agree": 109, "disagree": 4, "too_close_to_tell": 7}}, "PBE0-D3(BJ) against ωB97M-V": {"on_each_member's_sign": {"agree": 16, "disagree": 0}, "on_each_pair's_order": {"agree": 111, "disagree": 1, "too_close_to_tell": 8}, "mean_difference": 0.0881, "mean_absolute_difference_as_percent_of_the_mean_size": 12.0, "mean_absolute_difference_in_changes_between_members_as_percent_of_their_mean_size": 14.3}, "r²SCAN-D4 against ωB97M-V": {"on_each_member's_sign": {"agree": 15, "disagree": 1}, "on_each_pair's_order": {"agree": 110, "disagree": 3, "too_close_to_tell": 7}, "mean_difference": 0.114, "mean_absolute_difference_as_percent_of_the_mean_size": 15.3, "mean_absolute_difference_in_changes_between_members_as_percent_of_their_mean_size": 18.2}, "B2GP-PLYP-D3(BJ) against ωB97M-V": {"on_each_member's_sign": {"agree": 16, "disagree": 0}, "on_each_pair's_order": {"agree": 113, "disagree": 0, "too_close_to_tell": 7}, "mean_difference": 0.0669, "mean_absolute_difference_as_percent_of_the_mean_size": 8.8, "mean_absolute_difference_in_changes_between_members_as_percent_of_their_mean_size": 9.3}, "CCSD(T) against ωB97M-V": {"on_each_member's_sign": {"agree": 16, "disagree": 0}, "on_each_pair's_order": {"agree": 114, "disagree": 0, "too_close_to_tell": 6}, "mean_difference": 0.0481, "mean_absolute_difference_as_percent_of_the_mean_size": 7.1, "mean_absolute_difference_in_changes_between_members_as_percent_of_their_mean_size": 7.3}}}, {"quantity": "the threshold at 0 K of dissociative ionisation, in eV", "methods_and_checks": ["A threshold is the least energy that an electron has to bring for the parts at rest, with no barrier or resonance calculated, and a negative one means that the step gives out energy. Single points in PySCF, in a triple-zeta basis with diffuse functions (quadruple zeta for CCSD(T)), on ωB97X-D3(BJ) structures, with a shared spin–orbit shift and, unless the value is vertical, zero-point energy. A member may never have been made. Each ion has the lowest form that any start reached. Other isomers weren't searched for, and may lie lower. The check that follows covers only the members that are marked as within it. On 16 measured thresholds of dissociative ionisation (of halomethanes, three hydrides and three carbonyls), ωB97M-V is off by a mean of 0.25 eV (2.1%), which passes the limit of 3% that was set beforehand, as do its trends."], "members": [{"member": "e⁻ + MgCl(NMe2) → Mg(NMe2)⁺ + Cl + 2 e⁻", "note": "In ωB97M-V the form found of Mg(NMe2)⁺ lies 0.06 eV above Mg and NMe2⁺ (rearranged), so it's at best metastable, and a loose complex of those would be lower. The singlet of Mg(NMe2)⁺ lies too close to its triplet to be sure of its spin.", "ωB97M-V": 11.75, "PBE0-D3(BJ)": 11.46, "r²SCAN-D4": 11.47, "B2GP-PLYP-D3(BJ)": 11.62, "CCSD(T)": 11.82}, {"member": "e⁻ + TiCl(NMe2) → Ti(NMe2)⁺ + Cl + 2 e⁻", "note": "In B2GP-PLYP-D3(BJ), Ti(NMe2)⁺ slid away from the electronic state that it started in.", "ωB97M-V": 10.95, "PBE0-D3(BJ)": 10.97, "r²SCAN-D4": 11.04, "B2GP-PLYP-D3(BJ)": 11.06, "CCSD(T)": 11.15}, {"member": "e⁻ + ZrCl(NMe2) → Zr(NMe2)⁺ (rearranged) + Cl + 2 e⁻", "note": "Zr(NMe2)⁺ has 1 new Zr–C contact at a bonding distance (2.59 Å) and 1 new Zr–H contact at a bonding distance (2.32 Å). So this value isn't comparable with an intact ion's. The methods disagree on the spin of ZrCl(NMe2): the singlet is lower in ωB97M-V, by up to 0.02 eV. The relaxed ZrCl(NMe2) is taken as the triplet in every method.", "ωB97M-V": 10.92, "PBE0-D3(BJ)": 10.91, "r²SCAN-D4": 10.99, "B2GP-PLYP-D3(BJ)": 10.92, "CCSD(T)": 10.95}, {"member": "e⁻ + HfCl(NMe2) → Hf(NMe2)⁺ + Cl + 2 e⁻", "note": "In the reference determinant of CCSD(T), Hf(NMe2)⁺ is a mixture of spins (⟨S²⟩ is 0.42, against 0.00 for a pure singlet), which makes CCSD(T) less sure.", "ωB97M-V": 11.13, "PBE0-D3(BJ)": 11.07, "r²SCAN-D4": 11.22, "B2GP-PLYP-D3(BJ)": 11.1, "CCSD(T)": 11.2}, {"member": "e⁻ + TaCl(NMe2) → Ta(NMe2)⁺ + Cl + 2 e⁻", "note": "The methods disagree on the spin of TaCl(NMe2): the quartet is lower in PBE0-D3(BJ) and r²SCAN-D4, by up to 0.08 eV. The relaxed TaCl(NMe2) is taken as the doublet in every method. In ωB97M-V, TaCl(NMe2) is a mixture of spins (⟨S²⟩ is 0.94, against 0.75 for a pure doublet), and no energy is corrected for that. Its own record has more doubts.", "ωB97M-V": 11.72, "PBE0-D3(BJ)": 11.41, "r²SCAN-D4": 11.55, "B2GP-PLYP-D3(BJ)": 11.55, "CCSD(T)": 11.65}, {"member": "e⁻ + MoCl(NMe2) → Mo(NMe2)⁺ + Cl + 2 e⁻", "ωB97M-V": 10.73, "PBE0-D3(BJ)": 10.65, "r²SCAN-D4": 10.67, "B2GP-PLYP-D3(BJ)": 10.8, "CCSD(T)": 10.71}, {"member": "e⁻ + ZnCl(NMe2) → Zn(NMe2)⁺ + Cl + 2 e⁻", "note": "In ωB97M-V the form found of Zn(NMe2)⁺ lies 1.19 eV above Zn and NMe2⁺ (rearranged), so it's at best metastable, and a loose complex of those would be lower.", "ωB97M-V": 11.89, "PBE0-D3(BJ)": 11.67, "r²SCAN-D4": 11.7, "B2GP-PLYP-D3(BJ)": 11.78, "CCSD(T)": 12.04}, {"member": "e⁻ + BCl(NMe2) → B(NMe2)⁺ + Cl + 2 e⁻", "ωB97M-V": 12.07, "PBE0-D3(BJ)": 12.19, "r²SCAN-D4": 12.16, "B2GP-PLYP-D3(BJ)": 11.99, "CCSD(T)": 12.06}, {"member": "e⁻ + AlCl(NMe2) → Al(NMe2)⁺ + Cl + 2 e⁻", "ωB97M-V": 10.9, "PBE0-D3(BJ)": 11.13, "r²SCAN-D4": 11.33, "B2GP-PLYP-D3(BJ)": 11.12, "CCSD(T)": 11.2}, {"member": "e⁻ + GaCl(NMe2) → Ga(NMe2)⁺ + Cl + 2 e⁻", "ωB97M-V": 9.79, "PBE0-D3(BJ)": 9.83, "r²SCAN-D4": 9.99, "B2GP-PLYP-D3(BJ)": 9.89, "CCSD(T)": 9.95}, {"member": "e⁻ + InCl(NMe2) → In(NMe2)⁺ + Cl + 2 e⁻", "ωB97M-V": 9.32, "PBE0-D3(BJ)": 9.28, "r²SCAN-D4": 9.41, "B2GP-PLYP-D3(BJ)": 9.23, "CCSD(T)": 9.27}, {"member": "e⁻ + SiCl(NMe2) → Si(NMe2)⁺ + Cl + 2 e⁻", "ωB97M-V": 10.84, "PBE0-D3(BJ)": 10.99, "r²SCAN-D4": 11.04, "B2GP-PLYP-D3(BJ)": 10.8, "CCSD(T)": 10.87}, {"member": "e⁻ + GeCl(NMe2) → Ge(NMe2)⁺ + Cl + 2 e⁻", "ωB97M-V": 10.61, "PBE0-D3(BJ)": 10.69, "r²SCAN-D4": 10.78, "B2GP-PLYP-D3(BJ)": 10.57, "CCSD(T)": 10.6}, {"member": "e⁻ + SnCl(NMe2) → Sn(NMe2)⁺ + Cl + 2 e⁻", "ωB97M-V": 10.46, "PBE0-D3(BJ)": 10.46, "r²SCAN-D4": 10.56, "B2GP-PLYP-D3(BJ)": 10.36, "CCSD(T)": 10.41}, {"member": "e⁻ + SeCl(NMe2) → Se(NMe2)⁺ + Cl + 2 e⁻", "ωB97M-V": 10.31, "PBE0-D3(BJ)": 10.37, "r²SCAN-D4": 10.35, "B2GP-PLYP-D3(BJ)": 10.13, "CCSD(T)": 10.14}, {"member": "e⁻ + TeCl(NMe2) → Te(NMe2)⁺ + Cl + 2 e⁻", "note": "In ωB97M-V, Te(NMe2)⁺ is a mixture of spins (⟨S²⟩ is 0.24, against 0.00 for a pure singlet), and no energy is corrected for that.", "ωB97M-V": 10.26, "PBE0-D3(BJ)": 10.24, "r²SCAN-D4": 10.18, "B2GP-PLYP-D3(BJ)": 10.08, "CCSD(T)": 10.08}], "agreement": {"margin": 0.05, "all methods": {"on_each_member's_sign": {"agree": 16, "disagree": 0}, "on_each_pair's_order": {"agree": 108, "disagree": 4, "too_close_to_tell": 8}}, "PBE0-D3(BJ) against ωB97M-V": {"on_each_member's_sign": {"agree": 16, "disagree": 0}, "on_each_pair's_order": {"agree": 111, "disagree": 2, "too_close_to_tell": 7}, "mean_difference": -0.0206, "mean_absolute_difference_as_percent_of_the_mean_size": 1.0, "mean_absolute_difference_in_changes_between_members_as_percent_of_their_mean_size": 19.5}, "r²SCAN-D4 against ωB97M-V": {"on_each_member's_sign": {"agree": 16, "disagree": 0}, "on_each_pair's_order": {"agree": 111, "disagree": 2, "too_close_to_tell": 7}, "mean_difference": 0.0494, "mean_absolute_difference_as_percent_of_the_mean_size": 1.4, "mean_absolute_difference_in_changes_between_members_as_percent_of_their_mean_size": 22.4}, "B2GP-PLYP-D3(BJ) against ωB97M-V": {"on_each_member's_sign": {"agree": 16, "disagree": 0}, "on_each_pair's_order": {"agree": 112, "disagree": 0, "too_close_to_tell": 8}, "mean_difference": -0.0406, "mean_absolute_difference_as_percent_of_the_mean_size": 1.0, "mean_absolute_difference_in_changes_between_members_as_percent_of_their_mean_size": 15.1}, "CCSD(T) against ωB97M-V": {"on_each_member's_sign": {"agree": 16, "disagree": 0}, "on_each_pair's_order": {"agree": 112, "disagree": 0, "too_close_to_tell": 8}, "mean_difference": 0.0281, "mean_absolute_difference_as_percent_of_the_mean_size": 0.9, "mean_absolute_difference_in_changes_between_members_as_percent_of_their_mean_size": 17.0}}}, {"quantity": "the threshold at 0 K of dissociative attachment, with the electron on what remains, in eV", "methods_and_checks": ["A threshold is the least energy that an electron has to bring for the parts at rest, with no barrier or resonance calculated, and a negative one means that the step gives out energy. Single points in PySCF, in a triple-zeta basis with diffuse functions (quadruple zeta for CCSD(T)), on ωB97X-D3(BJ) structures, with a shared spin–orbit shift and, unless the value is vertical, zero-point energy. A member may never have been made. Each ion has the lowest form that any start reached. Other isomers weren't searched for, and may lie lower. Thresholds of attachment aren't checked against measurements."], "members": [{"member": "e⁻ + MgCl(NMe2) → Mg(NMe2)⁻ + Cl", "ωB97M-V": 3.68, "PBE0-D3(BJ)": 3.54, "r²SCAN-D4": 3.67, "B2GP-PLYP-D3(BJ)": 3.68, "CCSD(T)": 3.62}, {"member": "e⁻ + TiCl(NMe2) → Ti(NMe2)⁻ + Cl", "ωB97M-V": 4.37, "PBE0-D3(BJ)": 4.51, "r²SCAN-D4": 4.7, "B2GP-PLYP-D3(BJ)": 4.48, "CCSD(T)": 4.37}, {"member": "e⁻ + ZrCl(NMe2) → Zr(NMe2)⁻ + Cl", "note": "The methods disagree on the spin of ZrCl(NMe2): the singlet is lower in ωB97M-V, by up to 0.02 eV. The relaxed ZrCl(NMe2) is taken as the triplet in every method. In the reference determinant of B2GP-PLYP-D3(BJ), Zr(NMe2)⁻ is a mixture of spins (⟨S²⟩ is 2.20, against 2.00 for a pure triplet), which makes B2GP-PLYP-D3(BJ) less sure.", "ωB97M-V": 4.75, "PBE0-D3(BJ)": 4.85, "r²SCAN-D4": 4.92, "B2GP-PLYP-D3(BJ)": 4.94, "CCSD(T)": 4.66}, {"member": "e⁻ + TaCl(NMe2) → Ta(NMe2)⁻ + Cl", "note": "The methods disagree on the spin of TaCl(NMe2): the quartet is lower in PBE0-D3(BJ) and r²SCAN-D4, by up to 0.08 eV. The relaxed TaCl(NMe2) is taken as the doublet in every method. In ωB97M-V, TaCl(NMe2) is a mixture of spins (⟨S²⟩ is 0.94, against 0.75 for a pure doublet), and no energy is corrected for that.", "ωB97M-V": 4.9, "PBE0-D3(BJ)": 4.8, "r²SCAN-D4": 4.97, "B2GP-PLYP-D3(BJ)": 4.97, "CCSD(T)": 4.75}, {"member": "e⁻ + MoCl(NMe2) → Mo(NMe2)⁻ + Cl", "note": "In the reference determinant of B2GP-PLYP-D3(BJ), Mo(NMe2)⁻ is a mixture of spins (⟨S²⟩ is 6.49, against 6.00 for a pure quintet), which makes B2GP-PLYP-D3(BJ) less sure.", "ωB97M-V": 3.93, "PBE0-D3(BJ)": 4.15, "r²SCAN-D4": 4.21, "B2GP-PLYP-D3(BJ)": 4.15, "CCSD(T)": 3.94}, {"member": "e⁻ + ZnCl(NMe2) → Zn(NMe2)⁻ + Cl", "ωB97M-V": 3.2, "PBE0-D3(BJ)": 3.18, "r²SCAN-D4": 3.18, "B2GP-PLYP-D3(BJ)": 3.18, "CCSD(T)": 3.25}, {"member": "e⁻ + InCl(NMe2) → In(NMe2)⁻ + Cl", "ωB97M-V": 2.35, "PBE0-D3(BJ)": 2.3, "r²SCAN-D4": 2.34, "B2GP-PLYP-D3(BJ)": 2.27, "CCSD(T)": 2.18}, {"member": "e⁻ + SiCl(NMe2) → Si(NMe2)⁻ + Cl", "note": "The singlet of Si(NMe2)⁻ lies too close to its triplet to be sure of its spin.", "ωB97M-V": 4.56, "PBE0-D3(BJ)": 4.22, "r²SCAN-D4": 4.17, "B2GP-PLYP-D3(BJ)": 4.38, "CCSD(T)": 4.33}, {"member": "e⁻ + GeCl(NMe2) → Ge(NMe2)⁻ + Cl", "note": "The singlet of Ge(NMe2)⁻ lies too close to its triplet to be sure of its spin.", "ωB97M-V": 3.95, "PBE0-D3(BJ)": 3.8, "r²SCAN-D4": 3.77, "B2GP-PLYP-D3(BJ)": 3.92, "CCSD(T)": 3.84}, {"member": "e⁻ + SnCl(NMe2) → Sn(NMe2)⁻ + Cl", "ωB97M-V": 3.51, "PBE0-D3(BJ)": 3.4, "r²SCAN-D4": 3.39, "B2GP-PLYP-D3(BJ)": 3.53, "CCSD(T)": 3.44}, {"member": "e⁻ + SeCl(NMe2) → Se(NMe2)⁻ + Cl", "ωB97M-V": 1.15, "PBE0-D3(BJ)": 1.26, "r²SCAN-D4": 1.25, "B2GP-PLYP-D3(BJ)": 1.12, "CCSD(T)": 1.06}, {"member": "e⁻ + TeCl(NMe2) → Te(NMe2)⁻ + Cl", "ωB97M-V": 1.13, "PBE0-D3(BJ)": 1.21, "r²SCAN-D4": 1.21, "B2GP-PLYP-D3(BJ)": 1.13, "CCSD(T)": 1.07}], "agreement": {"margin": 0.05, "all methods": {"on_each_member's_sign": {"agree": 12, "disagree": 0}, "on_each_pair's_order": {"agree": 61, "disagree": 1, "too_close_to_tell": 4}}, "PBE0-D3(BJ) against ωB97M-V": {"on_each_member's_sign": {"agree": 12, "disagree": 0}, "on_each_pair's_order": {"agree": 62, "disagree": 1, "too_close_to_tell": 3}, "mean_difference": -0.0217, "mean_absolute_difference_as_percent_of_the_mean_size": 3.8, "mean_absolute_difference_in_changes_between_members_as_percent_of_their_mean_size": 12.5}, "r²SCAN-D4 against ωB97M-V": {"on_each_member's_sign": {"agree": 12, "disagree": 0}, "on_each_pair's_order": {"agree": 61, "disagree": 1, "too_close_to_tell": 4}, "mean_difference": 0.025, "mean_absolute_difference_as_percent_of_the_mean_size": 4.2, "mean_absolute_difference_in_changes_between_members_as_percent_of_their_mean_size": 15.5}, "B2GP-PLYP-D3(BJ) against ωB97M-V": {"on_each_member's_sign": {"agree": 12, "disagree": 0}, "on_each_pair's_order": {"agree": 62, "disagree": 1, "too_close_to_tell": 3}, "mean_difference": 0.0225, "mean_absolute_difference_as_percent_of_the_mean_size": 2.3, "mean_absolute_difference_in_changes_between_members_as_percent_of_their_mean_size": 8.7}, "CCSD(T) against ωB97M-V": {"on_each_member's_sign": {"agree": 12, "disagree": 0}, "on_each_pair's_order": {"agree": 63, "disagree": 0, "too_close_to_tell": 3}, "mean_difference": -0.0808, "mean_absolute_difference_as_percent_of_the_mean_size": 2.6, "mean_absolute_difference_in_changes_between_members_as_percent_of_their_mean_size": 6.3}}}]}